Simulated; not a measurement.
{"formula": "Nb7W", "space_group": "I4/mmm", "property": "Bader charges", "method": {"name": "r²SCAN, with Bader's analysis of the density", "program": "our DFT code", "known_error": "In our tests on over 100 crystals, our DFT code's and VASP's mean charges of an element differed by 0.01 e in the median, and by about 0.3 e at most, in perchlorates, where our DFT code's match a calculation with all the electrons."}, "notes": ["Sites are numbered by element in the order of the structure's list, and are given only where an element's atoms differ by 0.05 e or more.", "A Bader charge is not an oxidation state: in a salt it's usually smaller, and in an alloy it also counts how the atoms share the space.", "Our own script averages the atoms' charges, and gives any maximum of the density on a bond between two like atoms of a non-metal or metalloid to those atoms.", "Electrons between the atoms, as in an electride, count as an atom's unless the density has a maximum there.", "The values leave out spin–orbit coupling."], "structure": {"cell": {"a": 4.641, "c": 13.149}, "sites": [["Nb", "2a", 0, 0, 0], ["Nb", "4e", 0, 0, 0.2511], ["Nb", "8g", 0, 0.5, 0.1226], ["W", "2b", 0, 0, 0.5]], "relaxed_in": "r²SCAN", "starting_structure": "a calculated one from the Alexandria database"}, "values": {"mean_charges_e": {"Nb": 0.15, "W": -1.03}, "charges_of_unlike_sites_e": {"Nb1": 0.18, "Nb2": 0.03, "Nb3": 0.2}, "mean_basin_volumes_Å3": {"Nb": 17.2, "W": 21.4}}, "ground_state": {"method": "r²SCAN", "program": "our DFT code", "energy_above_hull_meV_per_atom": 7, "magnetic_order": "none"}, "run_times": {"this_property": ["Our DFT code, r²SCAN single point with Bader charges (8 atoms, 800 k-points): 33 s on 4 vCPUs (AMD EPYC)."]}}